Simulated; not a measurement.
{"formula": "As2S5", "space_group": "Fdd2", "property": "large polarons", "method": {"name": "r²SCAN+rVV10, by Fröhlich's model and Feynman's solution of it, from the band masses, the Born charges and the vibrations at Γ, with the response to a field in r²SCAN", "program": "dft", "known_error": "In our tests on six simple semiconductors and halides, the electrons' coupling lay within 20% of the value that follows from measurements in five (listed by Devreese, arXiv:cond-mat/0004497) and was half of it in CuCl (whose measured phonon we took from memory), and holes, edges of d or f bands and compounds of Pb, Bi or Po weren't tested."}, "notes": ["Spin–orbit coupling is left out. Where an edge is made of the levels of As, other than s levels, it can change that carrier's mass severalfold, and the other values change with the mass.", "Masses are in electron masses, at the polar phonons' energy from each band edge, and α is the Fröhlich coupling. The model leaves out short-range forces, which can trap a carrier whatever its α.", "Here k is in the reciprocal vectors of the cell that is given.", "The remaining notes are on the crystal's structure and ground state.", "The gap in r²SCAN+rVV10 is typically 20 to 30% too narrow, by our tests."], "caution": "Some of these results are doubtful; see the notes after them.", "structure": {"cell": {"a": 10.82, "b": 22.8, "c": 6.249}, "sites": [["As", "16b", 0.0808, 0.0623, 0], ["S", "8a", 0, 0, 0.2463], ["S", "16b", 0.0248, 0.1501, 0.1467], ["S", "16b", 0.0815, 0.4423, 0.2496]], "relaxed_in": "r²SCAN+rVV10", "starting_structure": "a calculated one from the Open Quantum Materials Database"}, "values": {"electron_frohlich_coupling": null, "electron_polaron_binding_meV": null, "electron_polaron_mass_m_e": null, "hole_frohlich_coupling": null, "hole_polaron_binding_meV": null, "hole_polaron_mass_m_e": null, "mean_longitudinal_polar_phonon_meV": null}, "ground_state": {"method": "r²SCAN+rVV10", "program": "dft", "energy_above_hull_meV_per_atom": 65, "magnetic_order": "none"}, "notes_on_the_results": {"notes": ["A polar vibration is so soft that the coupling depends on small errors in the forces. The lowest polar one lies at 34 cm⁻¹, and its kinetic energy is 58% S and 42% As. Adding (2.5 meV)² to the square of each vibration's energy changes the coupling by more than our limit of 8%.", "ε∞ is 5.39 and ε₀ is 7.63, and 1/ε∞ − 1/ε₀, as a mean over directions, is 0.0502. The longitudinal polar modes that screen most lie between 7 and 45 meV. One mean stands for them only roughly. Of all this, only ε∞ counts as a value.", "Electrons, at a point near k = (1, 1, 0.16): the conductivity mass is 0.84, and α uses ⟨√m⟩² = 1.0. Summed over the polar modes, α is 1.35, and with a mean phonon of 20 meV the length √(ħ/2mω) is 13.8 Å. The polaron is bound by 27.6 meV, and its mass is 1.2. With the band's anisotropy, the coupling is taken to add to the polaron's mass as α = 1.76 would in a round band. By direction and band, the masses run from about 0.41 to 2.6 or more, so one mass stands for them only roughly. None of these numbers for the electrons counts as a value, since they rest on that soft vibration.", "Holes, at the zone-boundary point k = (0.5, 0.5, 0.5): the conductivity mass is 0.32, and α uses ⟨√m⟩² = 1.2. Summed over the polar modes, α is 1.56, and with a mean phonon of 20 meV the length √(ħ/2mω) is 12.4 Å. The polaron is bound by 32.7 meV, and its mass is 0.36. With the band's anisotropy, the coupling is taken to add to the polaron's mass as α = 0.78 would in a round band. By direction and band, the masses run from about 0.54 to 20 or more, so one mass stands for them only roughly. Another valley at a point near k = (0, 0, 0.57), 0.05 eV further from the gap, is left out. None of these numbers for the holes counts as a value, since they rest on that soft vibration, and since in some directions their band turns back short of the energy at which its mass is fitted, which can make the conductivity mass several times too light."]}, "run_times": {"this_property": ["r²SCAN+rVV10 finite-difference Γ-point phonons with their ground state (14 atoms, 48 k-points): 2.1 min on 16 vCPUs (AMD EPYC).", "r²SCAN DFPT permittivity and Born charges with their ground state (14 atoms, 48 k-points, further k-points of its own for the field's response): 19 s on 16 vCPUs (AMD EPYC).", "r²SCAN+rVV10 single point with band energies, 2 runs (14 atoms, 24 k-points): 21 s (bands at 106 k-points) and 30 s (bands at 189 k-points) on 16 vCPUs (AMD EPYC).", "r²SCAN+rVV10 single point with band energies, 5 runs (14 atoms, 24 k-points): from 12 s (bands at 1 k-point) to 16 s (bands at 14 k-points) on 4 vCPUs (AMD EPYC), summing to 71 s.", "Together these used 58 vCPU-minutes."]}}